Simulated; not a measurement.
{"formula": "K3YbAt6", "space_group": "C2", "property": "electric field gradients and quadrupole couplings", "method": {"name": "r²SCAN+rVV10", "program": "dft", "known_error": "In our tests on 74 crystals, none a known magnet or with a U, 83 quadrupole couplings lay typically 10% from the measured ones, but small ones can be far off, and in four salts with nearly degenerate d orbitals Fe's Mössbauer splittings were mostly 1.6 to 3 times too large."}, "notes": ["The gradients are for atoms at rest. Vzz is the tensor's principal value of largest size. A coupling is the size of eQVzz/h, for the isotope's tabulated quadrupole moment Q (Stone, IAEA, INDC(NDS)-0833, 2021). A site's number counts its element's sites in the structure's order.", "Spin–orbit coupling is left out, which can move the gradients at and beside Yb and At. In our tests it moved some heavy elements' by next to nothing, and Bi's in Bi₂Se₃ by over half.", "We haven't compared a gradient at At1, At2 and At3 with measurement, so the known error doesn't cover it.", "The gradients are those of the magnetic state, whose order, uneven filling of the orbitals or slight distortion can give a site a gradient or an asymmetry that the structure's symmetry forbids. Where it makes a site's atoms differ, the largest is given. An NQR line leaves out the hyperfine field of that order, which would split it.", "The remaining notes are on the crystal's structure and ground state.", "Nearly all the compounds of At from which the hull is built are copies of like elements' compounds, so a missing competing phase is likelier than usual.", "r²SCAN binds trivalent Yb too weakly, by about 0.6 eV for each Yb atom beyond its usual error, and divalent YbCl₂ by 0.4, in our tests against measurement. It also puts Yb's filled 4f levels too high, which narrows the gap of a compound of divalent Yb or closes it. Spin–orbit coupling, left out unless a result names it, is strong in At. In our r²SCAN tests it raised four astatides' formation energies by 0.2 eV per At atom, lowered KAtF₄'s by as much, and narrowed the astatides' gaps by up to 0.9 eV.", "r²SCAN+rVV10 can give a metal moments that are too large, or that the real one lacks, and can choose the wrong order."], "caution": "The crystal's structure or ground state is in some doubt; see the notes after the results.", "values": {"sites": {"K1": {"Vzz_1e21_V_per_m2": 0.62, "asymmetry": 0.23, "Vzz_axis": "at 66° to its shortest bond (to At)", "isotope": "39K", "quadrupole_coupling_size_MHz": 0.908, "highest_NQR_line_MHz": 0.458}, "K2": {"Vzz_1e21_V_per_m2": 0.61, "asymmetry": 0.33, "Vzz_axis": "at 71° to its shortest bond (to At)", "isotope": "39K", "quadrupole_coupling_size_MHz": 0.89, "highest_NQR_line_MHz": 0.453}, "K3": {"Vzz_1e21_V_per_m2": 0.64, "asymmetry": 0.14, "Vzz_axis": "at 84° to its shortest bond (to At)", "isotope": "39K", "quadrupole_coupling_size_MHz": 0.937, "highest_NQR_line_MHz": 0.47}, "Yb": {"Vzz_1e21_V_per_m2": null}, "At1": {"Vzz_1e21_V_per_m2": 29.5, "asymmetry": 0.38}, "At2": {"Vzz_1e21_V_per_m2": 29.4, "asymmetry": 0.34}, "At3": {"Vzz_1e21_V_per_m2": 33.7, "asymmetry": 0.39}}}, "structure": {"cell": {"a": 8.656, "b": 14.968, "c": 8.013, "beta": 112.89}, "sites": [["K", "2a", 0, 0, 0], ["K", "2a", 0, 0.3371, 0], ["K", "2b", 0, 0.8497, 0.5], ["Yb", "2a", 0, 0.6684, 0], ["At", "4c", 0.2111, 0.6648, 0.7586], ["At", "4c", 0.2436, 0.8144, 0.2466], ["At", "4c", 0.236, 0.5228, 0.2537]], "relaxed_in": "r²SCAN+rVV10", "starting_structure": "a guess, made by putting other elements into a structure that a learned potential had relaxed, and scaling its cell"}, "ground_state": {"method": "r²SCAN+rVV10", "program": "dft", "energy_above_hull_meV_per_atom": 51, "magnetic_order": "ferromagnetic", "kind_of_order_is_decided_in_this_method": false}, "notes_on_the_results": {"notes": ["In 10²¹ V/m², Vzz comes out as −1.68 (asymmetry 0.12) at Yb. That isn't given as a value, since the f shell may be partly filled, and this calculation can't be relied on for which of its orbitals are filled.", "At At1, At2 and At3, a coarser mesh of k-points may change the gradient by up to a quarter, or by 0.04 × 10²¹ V/m² where it is small.", "The remaining notes are on the crystal's structure and ground state.", "One compound that might be among its lowest competing phases, Yb₆At₁₃ (structure by analogy, space group P-1, with 38 atoms in its primitive cell), went uncalculated, so the energy above the hull may be too low.", "The magnetic order is undecided, since the lowest states are too close to rank with confidence.", "Spin–orbit coupling takes the ground state's density of states at the Fermi level from 0.39 to 0.67 per eV per atom. So large a change may come from a sharp peak, and is then unreliable."]}, "run_times": {"this_property": ["r²SCAN+rVV10 single point with electric field gradients, 2 runs (10 atoms, spin-polarised): 13 min (480 k-points) and 18 min (900 k-points) on 16 vCPUs (Intel Xeon)."]}}